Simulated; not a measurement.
{"formula": "Bi2Fe4O9", "space_group": "Pbam", "property": "core-level binding energy in X-ray photoemission", "of": {"line": "O 1s"}, "method": {"name": "HSE06 without the valence electrons' spin–orbit coupling, with a core electron taken out of one atom in a supercell of 60 atoms, and the valence electrons relaxed (ΔSCF)", "program": "dft", "known_error": "In our tests without moments, this calculation in HSE06 missed 25 measured lines of B to Ti by 0.45 eV on average, mostly on the low side."}, "notes": ["The spins were started in the crystal's antiferromagnetic order, but without its U.", "Counted from the valence band's top, an energy tells as much of that top as of the atom's charge, and a spectrum that is counted from the Fermi level would lie higher.", "The sites of O are numbered as the structure lists them, and a value without a site is the mean over its atoms.", "The energies are the calculation's own, with no measured line to set their scale. In the supercell, the DFT code's search for a lower state of the electrons was off. Satellites, vibrations and surfaces are left out.", "The remaining notes are on the crystal's structure and ground state.", "A non-collinear magnetic order, of which none was calculated, may be lower.", "In our tests on oxides, the gap in r²SCAN with a U missed measured ones by 0.5 eV on average, and was about as often too wide as too narrow.", "r²SCAN+U can choose the wrong magnetic order, or give one to a crystal that really has none."], "caution": "The crystal's structure or ground state is in some doubt; see the notes after the results.", "values": {"binding_energy_from_the_valence_band_top_eV": 526.8, "binding_energy_from_the_valence_band_top_by_site_eV": {"O1": 526.51, "O2": 526.74, "O3": 526.78, "O4": 526.92}, "counted_from": "the valence band's top"}, "structure": {"cell": {"a": 8.036, "b": 8.462, "c": 6.036}, "sites": [["Bi", "4g", 0.1796, 0.3245, 0], ["Fe", "4e", 0, 0, 0.2592], ["Fe", "4h", 0.1474, 0.6638, 0.5], ["O", "2d", 0, 0.5, 0.5], ["O", "4g", 0.1503, 0.0692, 0], ["O", "4h", 0.134, 0.0931, 0.5], ["O", "8i", 0.1304, 0.7938, 0.2415]], "relaxed_in": "r²SCAN+U (U = 2.5 eV on Fe)", "starting_structure": "a measured one from the Crystallography Open Database"}, "ground_state": {"method": "r²SCAN+U", "program": "dft", "energy_above_hull_meV_per_atom": 0, "magnetic_order": "antiferromagnetic"}, "notes_on_the_results": {"notes": ["The same calculation in plain r²SCAN gives a mean of 528.55 eV. Part of that difference is the core's own, and alike in all of the element's crystals.", "The hole leaves the supercell charged. The DFT code adds 0.34 eV for its periodic images, with the electrons' permittivity of 6.0 to 6.6 that it gives in PBEsol+U.", "The remaining notes are on the crystal's structure and ground state.", "In its magnetic order, a distortion shifts atoms by up to 0.01 Å, which is averaged out in the structure that is given."]}, "run_times": {"this_property": ["HSE06 single point (60 atoms, 6 k-points, spin-polarised): 2.3 min on 16 vCPUs (AMD EPYC).", "PBEsol+U DFPT permittivity and Born charges with their ground state (60 atoms, 24 k-points, 96-point k-mesh for the field's response in a reduced basis, spin-polarised): 29 min on 32 vCPUs (AMD EPYC).", "pydefect, image-charge correction: 2 s on 4 vCPUs (AMD EPYC).", "HSE06 ΔSCF core-level binding energy from a ground state and a core-hole run, 4 runs (60 atoms, 6 k-points, spin-polarised): 16 to 22 min each on 32 vCPUs (AMD EPYC), summing to 76 min.", "r²SCAN+U single point (60 atoms, 6 k-points, spin-polarised): 53 s on 4 vCPUs (AMD EPYC).", "r²SCAN single point (60 atoms, 6 k-points, spin-polarised): 56 s on 4 vCPUs (AMD EPYC).", "r²SCAN ΔSCF core-level binding energy from a ground state and a core-hole run, 4 runs (60 atoms, 6 k-points, spin-polarised): 71 s to 2.9 min each on 16 vCPUs, summing to 6.5 min.", "Together these used 58 vCPU-hours."]}}